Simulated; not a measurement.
{"formula": "Sr3Fe3NbSi2O14", "space_group": "P321", "property": "magnetic ordering temperature, exchange couplings and magnons", "method": {"name": "r²SCAN+U (U = 2.5 eV on Fe) fit to collinear orders' energies, with a classical Monte Carlo", "program": "The DFT code and UppASD 6.0.2", "known_error": "On oxides and fluorides with a U it was mostly too low, and came within a quarter of the measured ordering temperature for 7 of 9 in our first test but only 1 of 11 in a second, where it gave 0.1 to 2 times the measured one, and it was far too high for a ferromagnetic iodide."}, "notes": ["These values belong to the calculated collinear order, which may well not be the real one, and another order would have others.", "The couplings are from the energies of collinear orders, with the relaxed crystal held. 11 runs were made, in cells of up to 46 atoms. The k-meshes have 16 to 36 points.", "The model leaves out anisotropy, which can hold a collinear order against a small gain.", "The Curie–Weiss temperature is much rougher than an ordering temperature, and can have the wrong sign where couplings compete.", "A coupling's neighbours are the number of such pairs that an atom of its first site has, on average.", "With the same couplings, quantum spins S would have mean-field and Curie–Weiss temperatures (S + 1)/S times as large as these classical ones.", "With a U the couplings and magnons may still be too strong. Classical spins order too low, which can hide that in the temperature.", "The remaining notes are on the crystal's structure and ground state.", "In our tests on oxides, the gap in r²SCAN with a U missed measured ones by 0.5 eV on average, and was about as often too wide as too narrow.", "r²SCAN+U can choose the wrong magnetic order, or give one to a crystal that really has none."], "caution": "Some of these results are doubtful; see the notes after them.", "structure": {"cell": {"a": 8.321, "c": 5.141}, "sites": [["Sr", "3e", 0.4302, 0, 0], ["Fe", "3f", 0.752, 0, 0.5], ["Nb", "1a", 0, 0, 0], ["Si", "2d", "1/3", "2/3", 0.4606], ["O", "2d", "1/3", "2/3", 0.7718], ["O", "6g", 0.0841, 0.2187, 0.7688], ["O", "6g", 0.1669, 0.6923, 0.3289]], "relaxed_in": "r²SCAN+U (U = 2.5 eV on Fe)", "starting_structure": "a calculated one from the Materials Cloud three-dimensional crystals database, as copied in the data set Massive Atomic Diversity"}, "values": {"curie_temperature_K": null, "mean_field_temperature_K": null, "curie_weiss_temperature_K": -142, "model_keeps_the_order": false, "magnon_bandwidth_meV": null, "mean_spins_with_what_they_induce_μB": {"Fe": 5.0}, "chief_couplings": [{"pair": "Fe–Fe", "distance_Å": 3.57, "neighbours": 2, "spins": "67% opposed", "J_meV": -9.1}, {"pair": "Fe–Fe", "distance_Å": 5.14, "neighbours": 2, "spins": "parallel", "J_meV": -0.32}, {"pair": "Fe–Fe", "distance_Å": 5.52, "neighbours": 4, "spins": "67% opposed", "J_meV": -2.4}, {"pair": "Fe–Fe", "distance_Å": 6.26, "neighbours": 2, "spins": "67% opposed", "J_meV": -4.1}]}, "ground_state": {"method": "r²SCAN+U", "program": "dft", "energy_above_hull_meV_per_atom": 13, "magnetic_order": "ferrimagnetic", "kind_of_order_is_decided_in_this_method": false}, "notes_on_the_results": {"notes": ["They are fitted to E = −Σ J e·e over pairs of unit vectors, so a positive J favours parallel spins. There are 4 couplings, out to 6.3 Å, which take in those of longer bonds. The fit misses the energies by 0.05 meV per spin, where those energies span 24 meV per spin.", "All of one atom's couplings add up to: Fe +11.3 meV. In such a sum each counts as positive where it favours this order. In the model, parallel spins lie 24 meV per spin above this order, with the structure held.", "Cooled in UppASD, the model ends in a spiral or canted state, 5.2 meV per spin below this order. That gain is 47.8% of the cooled state's energy. In that state the Fe–Fe pairs at 3.57 Å that are parallel in this order have a mean cosine of −0.50, and the Fe–Fe pairs at 3.57 Å that are opposed in this order have a mean cosine of −0.50.", "In a classical Monte Carlo (UppASD) the cooled state orders at 42 K, against 84 K in mean field. Since that state isn't the collinear order that was calculated, neither of its temperatures is given as a value. In a ferrimagnet the Curie–Weiss temperature describes only the susceptibility far above the transition, and says little about the transition itself.", "The remaining notes are on the crystal's structure and ground state.", "The magnetic order is undecided, since most of the net moment is that of Fe spins, alone or in chains or layers, on which the other spins' couplings largely cancel, and no order was obtained that differs only in that these alternate.", "A non-collinear magnetic order, of which none was calculated, is likely to be lower."]}, "run_times": {"this_property": ["r²SCAN+U single point, 2 runs (23 atoms, 36 k-points, spin-polarised): 34 to 50 s each on 4 vCPUs (AMD EPYC).", "r²SCAN+U single point, 9 runs (46 atoms, spin-polarised): from 17 s (16 k-points) to 44 s (18 k-points) on 16 vCPUs (AMD EPYC), summing to 4.8 min.", "UppASD, classical Heisenberg Monte Carlo temperature scan with the model's ground state (3 spins and 15 couplings per cell, supercells of some thousands of spins): 41 s on 16 vCPUs (AMD EPYC).", "Together these used 93 vCPU-minutes."]}}